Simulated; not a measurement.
{"formula": "LaRe4GeSi", "space_group": "Amm2", "property": "optical response and colour of a metal", "method": {"name": "r²SCAN", "program": "dft", "known_error": "In our tests on 21 metals, its reflectance near 633 nm missed the measured one by 4 percentage points in the median, but by 19 to 28 in copper, TiN and AuAl₂, and in an earlier test by 38 in VN."}, "notes": ["The spectrum is that of independent particles, without local fields or spin–orbit coupling. The free electrons' damping isn't calculated, but taken as 0.1 eV. The transitions between bands are smeared by 0.1 eV, and their lifetimes, which would smooth peaks and dips, are left out.", "A reflectance is a flat surface's at normal incidence, and the colour is that of its mirror reflection in daylight. They and ε are means over polarisations. The film is free-standing and has that mean ε, and the sunlight is AM1.5G. The sphere is far smaller than the wavelength, and a value for a range is a mean over photon energy.", "r²SCAN misplaces the f levels of La, so the transitions from or to them are unreliable.", "The lowest plasmon is taken as the first energy at which ε₁ rises through zero with an ε₂ under 2, or under 5 if that zero is sharp. The strongest peak of energy loss can lie far higher. Over 8 eV ε₁ often grazes zero, so the plasmon can be many eV wide, and another zero could have counted. Its energy hasn't been tested against measurement."], "values": {"unscreened_plasma_energy_of_free_electrons_eV": 3.06, "least_unscreened_plasma_energy_over_polarisations_eV": 1.75, "polarisation_of_plasmon_and_onset": "along b", "lowest_plasmon_eV": 16.55, "interband_onset_eV": null, "reflectance_percent": {"450 nm": 49, "550 nm": 44, "633 nm": 43, "650 nm": 43}, "permittivity_at_633_nm": {"ε1": 14, "ε2": 13}, "interband_ε2": {"0.5 eV": 24, "0.75 eV": 23, "1 eV": 22, "1.25 eV": 15, "1.5 eV": 13, "2 eV": 13, "3 eV": 22, "5 eV": 15}, "colour_CIELAB": {"L*": 72, "a*": 0, "b*": -5, "C*": 5}, "sunlight_absorbed_by_an_opaque_piece_percent": 53, "daylight_through_a_10_nm_film_percent": 28, "width_of_hyperbolic_range_eV": 0.0, "absorption_of_a_small_sphere_in_water_um2_per_um3": {"400 to 700 nm": 6.4, "700 to 1350 nm": 4.7}, "mean_interband_ε2_from_800_to_2500_nm": 19}, "structure": {"cell": {"a": 4.17, "b": 4.204, "c": 14.22}, "sites": [["La", "2a", 0, 0, 0], ["Re", "2a", 0, 0, 0.2962], ["Re", "2a", 0, 0, 0.6947], ["Re", "2b", 0.5, 0, 0.1903], ["Re", "2b", 0.5, 0, 0.8003], ["Ge", "2b", 0.5, 0, 0.4104], ["Si", "2b", 0.5, 0, 0.5921]], "relaxed_in": "r²SCAN", "starting_structure": "a calculated one from the Open Quantum Materials Database"}, "ground_state": {"method": "r²SCAN", "program": "dft", "energy_above_hull_meV_per_atom": 0, "magnetic_order": "none"}, "notes_on_the_results": {"notes": ["The free electrons' plasma energy is 3.06 eV (3.2 along a, 3.8 along b and 1.8 along c). The plasmon is given for light polarised along b, where the crystal conducts best. That polarisation's ε₁ first rises through zero at 0.71 eV, but with an ε₂ of 22 that is too damped to count as a plasmon. The lowest zero that is sharp, or has little loss, is the plasmon at 16.55 eV.", "Up to 8 eV, the mean ε₂ of the transitions between bands has a local peak of 27 at 3.8 eV. For light polarised along b, the ε₂ of the transitions between bands is already over 1 at 0.3 eV, the lowest energy that is looked at, so no onset is given. A clear window, in which it stays under 1 just above the plasmon, is looked for only where the plasmon lies under 5 eV.", "At 633 nm, depending on the polarisation, it reflects 45% along a, 44% along b and 40% along c, a contrast of 5 points.", "Between 0.5 and 5 eV, a small sphere of it in water absorbs with its most prominent peak at 1.29 eV, where its cross-section for each volume is 5.6 μm² per μm³ and ε is 3.7 + 12i for the polarisation that absorbs most. By 5 eV that cross-section has risen further, to 36. The sphere's plasmon needs ε₁ near −3.5 and a small ε₂.", "From 3.92 eV to 4.46 eV, ε₁ is negative for one polarisation and positive for another, and that is the widest of several such stretches. But to count as hyperbolic it has to be larger in size than ε₂ in both, and no such range is 0.05 eV wide. Within that stretch it comes nearest at 4.08 eV, where ε is −2.9 + 23i along a, −1.2 + 22i along b and 3.1 + 24i along c."]}, "run_times": {"this_property": ["r²SCAN single point with independent-particle optics (7 atoms, 480 k-points, 120-point k-mesh for the optics, 116 bands, k·p interpolation between the k-points): 65 s on 4 vCPUs (Intel Xeon)."]}}